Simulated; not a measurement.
{"formula": "SrCaZnF6", "space_group": "P-31c", "property": "large polarons", "method": {"name": "r²SCAN, by Fröhlich's model and Feynman's solution of it, from the band masses, the Born charges and the vibrations at Γ", "program": "dft", "known_error": "In our tests on six simple semiconductors and halides, the electrons' coupling lay within 20% of the value that follows from measurements in five (listed by Devreese, arXiv:cond-mat/0004497) and was half of it in CuCl (whose measured phonon we took from memory), and holes, edges of d or f bands and compounds of Pb, Bi or Po weren't tested."}, "notes": ["Masses are in electron masses, at the polar phonons' energy from each band edge, and α is the Fröhlich coupling. The model leaves out short-range forces, which can trap a carrier whatever its α.", "Here k is in the reciprocal vectors of the cell that is given.", "The remaining notes are on the crystal's structure and ground state.", "The gap of a halide in r²SCAN is typically 25 to 35% too narrow, by our tests."], "structure": {"cell": {"a": 5.608, "c": 10.222}, "sites": [["Sr", "2b", 0, 0, 0], ["Ca", "2c", "1/3", "2/3", 0.25], ["Zn", "2d", "2/3", "1/3", 0.25], ["F", "12i", 0.028, 0.3667, 0.6395]], "relaxed_in": "r²SCAN", "starting_structure": "a calculated one from the Alexandria database"}, "values": {"electron_frohlich_coupling": 5.17, "electron_polaron_binding_meV": 220, "electron_polaron_mass_m_e": 2.4, "hole_frohlich_coupling": null, "hole_polaron_binding_meV": null, "hole_polaron_mass_m_e": null, "mean_longitudinal_polar_phonon_meV": 39}, "ground_state": {"method": "r²SCAN", "program": "dft", "energy_above_hull_meV_per_atom": 72, "magnetic_order": "none"}, "notes_on_the_results": {"notes": ["ε∞ is 2.10 and ε₀ is 8.38, and 1/ε∞ − 1/ε₀, as a mean over directions, is 0.353. The longitudinal polar modes that screen most lie between 11 and 58 meV. One mean stands for them only roughly.", "Electrons, at Γ: the conductivity mass is 0.56, and α uses ⟨√m⟩² = 0.56. Summed over the polar modes, α is 5.17, and with a mean phonon of 39 meV the length √(ħ/2mω) is 13.1 Å. The polaron is bound by 220 meV, and its mass is 2.4.", "Holes, at Γ: the conductivity mass is 8.0, and α uses ⟨√m⟩² = 8.9, over 2 bands. Summed over the polar modes, α is 20.32, and with a mean phonon of 40 meV the length √(ħ/2mω) is 3.3 Å. The polaron is bound by 1860 meV, and its mass is 49000. With the band's anisotropy, the coupling is taken to add to the polaron's mass as α = 24.11 would in a round band. The bands' mixing, which is left out, would make the polaron heavier. By direction and band, the masses run from about 3.2 to 28 or more, so one mass stands for them only roughly. The polaron's binding and mass are unsure, since so strongly coupled a carrier may well trap itself and hop, which a large polaron's model doesn't describe. None of these numbers for the holes counts as a value, since in r²SCAN another valley at a point near k = (0.66, −0.33, 0.38), or a flat stretch of the band, lies within 0.05 eV of their edge, and the model leaves that out."]}, "run_times": {"this_property": ["r²SCAN DFPT Γ-point phonons, permittivity and Born charges with their ground state (18 atoms, 48 k-points, further k-points of its own for the field's response): 30 s on 16 vCPUs (AMD EPYC).", "r²SCAN single point with band energies (18 atoms, 48 k-points, bands at 56 k-points): 9 s on 16 vCPUs (AMD EPYC).", "r²SCAN single point with band energies, 3 runs (18 atoms, 48 k-points): from 7 s (bands at 6 k-points) to 13 s (bands at 27 k-points) on 4 vCPUs, summing to 28 s.", "Together these used 12 vCPU-minutes."]}}